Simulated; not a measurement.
{"formula": "Rh6CuZn5", "space_group": "Immm", "property": "plasma frequency and Fermi velocity", "method": {"name": "r²SCAN", "program": "The DFT code and BoltzTraP2 26.3.1", "known_error": "In our tests on 28 metals, its plasma frequencies missed the measured ones by 13% in the median and were mostly too high, most of all in the magnets Fe and FeSn, at 1.7 and 2.6 times the measured."}, "notes": ["BoltzTraP2 interpolated the bands from 12926 irreducible k-points. The sums over the Fermi surface are at 300 K, without spin–orbit coupling. The plasma frequency is Drude's, unscreened. All electrons are taken to have one mean free path λ, which isn't calculated. Correlations that make electrons heavier are left out."], "values": {"plasma_frequency_eV": 5.25, "rms_fermi_velocity_1e5_m_per_s": 4.04, "resistivity_times_mean_free_path_1e-16_ohm_m2": 8.37, "lowest_plasma_frequency_eV": 4.9, "highest_plasma_frequency_eV": 5.65, "resistivity_times_mean_free_path_along_best_axis_1e-16_ohm_m2": 7.59, "resistivity_times_mean_free_path_along_worst_axis_1e-16_ohm_m2": 9.68}, "structure": {"cell": {"a": 4.214, "b": 5.953, "c": 12.639}, "sites": [["Rh", "4g", 0, 0.2484, 0], ["Rh", "8l", 0, 0.2507, 0.3339], ["Cu", "2b", 0, 0.5, 0.5], ["Zn", "2c", 0.5, 0.5, 0], ["Zn", "4i", 0, 0, 0.166], ["Zn", "4j", 0.5, 0, 0.3333]], "relaxed_in": "r²SCAN", "starting_structure": "a calculated one from the Alexandria database"}, "ground_state": {"method": "r²SCAN", "program": "dft", "energy_above_hull_meV_per_atom": 30, "magnetic_order": "none"}, "notes_on_the_results": {"notes": ["The plasma frequency is 5.65 eV along a, 5.18 along b and 4.90 along c, with a root mean square of 5.25. On their own k-mesh, these sums have 0.85 states per eV and atom at the Fermi level.", "The resistivity times λ is 7.59 × 10⁻¹⁶ Ω m² along a, 8.11 along b and 9.68 along c, with a harmonic mean of 8.37."]}, "run_times": {"this_property": ["r²SCAN single point with band energies, 28 runs (12 atoms, 320 k-points): from 11 s (bands at 93 k-points) to 70 s (bands at 757 k-points) on 16 vCPUs, summing to 11 min.", "BoltzTraP2, band interpolation and Boltzmann transport, 4 runs (12 atoms): from 8 s (10 bands, 93 irreducible k-points) to 20 s (11 bands, 1,513 irreducible k-points) on 4 vCPUs (Intel Xeon), summing to 48 s.", "BoltzTraP2, band interpolation and Boltzmann transport, 2 runs (12 atoms, 11 bands): 67 s (4,232 irreducible k-points) and 11 min (12,926 irreducible k-points) on 32 vCPUs.", "Together these used 9.2 vCPU-hours."]}}